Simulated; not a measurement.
{"formula": "KBaAu2H6", "space_group": "C2/c", "property": "relaxed structure and formation energy", "method": {"name": "r²SCAN", "program": "dft", "known_error": "On compounds other than oxides and halides in our tests, it missed measured formation enthalpies by 0.06 eV per atom and volumes by 1.6% on average. Its competing phases and elements may have used any of our builds. Put on one zero, their energies agreed within 0.13 meV per atom in nine of ten, but about one magnetic run in fifty ended in another state."}, "notes": ["The values with spin–orbit coupling rest on a further run, with no atom moved. All the others leave it out.", "The hull is built from a list of measured and predicted phases of these elements, in the same method. Most of those were relaxed by a learned potential and then loosely by DFT, which in a few left the potential's cell as it was.", "In our tests the cohesive energies of 22 transition metals missed by 0.4 eV per atom on average, and a compound carries its elements' errors in proportion.", "The states at the Fermi level are averaged over about 0.1 eV.", "The formation energy leaves out zero-point energy, which matters with so much hydrogen.", "A label such as H1 counts that element's sites, in the structure's order.", "The formation energy is relative to bcc K, bcc Ba, fcc Au and H₂ molecules.", "Our list of phases has no other structure of this formula, so none was compared."], "structure": {"cell": {"a": 8.691, "b": 11.548, "c": 6.405, "beta": 105.42}, "sites": [["K", "4e", 0, 0.0944, 0.25], ["Ba", "4e", 0, 0.6337, 0.25], ["Au", "8f", 0.1824, 0.3548, 0.3168], ["H", "8f", 0.0435, 0.1307, 0.7392], ["H", "8f", 0.1887, 0.2505, 0.144], ["H", "8f", 0.1978, 0.4613, 0.4951]], "relaxed_in": "r²SCAN", "before_relaxation": {"source": "a calculated one from the Alexandria database", "space_group": "C2/c", "cell": {"a": 8.866, "b": 11.686, "c": 6.485, "beta": 105.86}, "sites": [["K", "4e", 0, 0.0996, 0.25], ["Ba", "4e", 0, 0.6331, 0.25], ["Au", "8f", 0.1814, 0.3582, 0.3193], ["H", "8f", 0.0432, 0.1283, 0.7418], ["H", "8f", 0.1927, 0.2559, 0.1446], ["H", "8f", 0.1958, 0.4626, 0.5025]]}}, "values": {"formation_energy_eV_per_atom": -0.297, "energy_above_hull_meV_per_atom": 46, "cohesive_energy_eV_per_atom": 2.67, "band_gap_eV": 0.0, "states_at_fermi_level_per_eV_per_atom": 0.25, "unenhanced_sommerfeld_coefficient_mJ_per_K2_per_mol_of_atoms": 0.6, "density_g_per_cm3": 6.18, "volume_Å3_per_atom": 15.49, "magnetic_order": "none", "formation_energy_with_spin_orbit_eV_per_atom": -0.303, "band_gap_with_spin_orbit_eV": 0.0, "states_at_fermi_level_with_spin_orbit_per_eV_per_atom": 0.27, "dimensions_of_bonding": 3, "is_polar": false, "nearest_neighbours_Å": {"H–H": 0.8, "Au–H": 1.65, "K–H": 2.63, "Ba–H": 2.75}, "neighbours": {"K": "8 H at 2.63 to 3.08 Å", "Ba": "10 H at 2.75 to 2.94 Å", "Au": "2 H at 1.65 and 1.66 Å (174° apart)", "H1": "1 H at 0.80 Å, 2 K at 2.63 and 3.08 Å and 1 Ba at 2.75 Å", "H2": "1 Au at 1.65 Å, 1 K at 2.64 Å and 2 Ba at 2.94 Å", "H3": "1 Au at 1.66 Å, 1 K at 2.77 Å and 2 Ba at 2.82 and 2.88 Å"}, "shortest_distances_of_other_pairs_Å": {"Au–Au": 3.06, "K–Au": 3.37, "Ba–Au": 3.54, "K–K": 3.87}, "lowest_mixture_of_other_formulas": [{"formula": "KAuH2", "space_group": "P4/mbm", "share_of_atoms": 0.4, "formation_energy_eV_per_atom": -0.306, "structure_is_from": "our own calculations"}, {"formula": "H2", "share_of_atoms": 0.25}, {"formula": "BaAu2H", "space_group": "P-6m2", "share_of_atoms": 0.2, "formation_energy_eV_per_atom": -0.625, "structure_is_from": "our own calculations"}, {"formula": "BaH2", "space_group": "Pnma", "share_of_atoms": 0.15, "formation_energy_eV_per_atom": -0.637, "structure_is_from": "the Materials Project"}], "energy_above_that_mixture_meV_per_atom": 46}, "notes_on_the_results": {"notes": ["DFT reaches this structure both by itself and after a learned potential has taken the relaxation's first steps. No distortion of lower symmetry was looked for, except any that an order of spins or orbitals brings, so the crystal may be unstable against one.", "Through its 10 H, Ba shares edges with 4 Ba. That count leaves out K and Au.", "No moments survive from a start with parallel spins.", "Its electrons could fill whole bands, but these overlap the next by at least 0.83 eV."]}, "run_times": {"relaxation_and_ground_state": ["The learned potential PET-MAD, first guess at the structure, which DFT may not use (20 atoms): 17 s on 4 vCPUs (AMD EPYC).", "r²SCAN single point, 2 runs (20 atoms, 36 k-points, spin-polarised): 28 to 32 s each on 4 vCPUs (Intel Xeon).", "r²SCAN single point, 3 runs (20 atoms): from 8 s (120 k-points, light settings) to 20 s (288 k-points) on 16 vCPUs (Intel Xeon), summing to 44 s.", "r²SCAN relaxation, 2 runs (20 atoms): 12 s (48 k-points, 5 steps) and 13 s (144 k-points, 7 steps) on 16 vCPUs.", "r²SCAN single point with band energies (20 atoms, 150 k-points, bands at 186 k-points): 26 s on 16 vCPUs (Intel Xeon).", "r²SCAN single point with density of states (20 atoms, 80 k-points, 640-point k-mesh for the density of states): 18 s on 16 vCPUs (Intel Xeon).", "r²SCAN+SOC single point with density of states (20 atoms, 80 k-points, 640-point k-mesh for the density of states): 85 s on 16 vCPUs (Intel Xeon).", "Together these used 58 vCPU-minutes."]}}